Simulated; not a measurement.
{"formula": "CrRhIr", "space_group": "I4mm", "property": "optical response and colour of a metal", "method": {"name": "r²SCAN", "program": "dft", "known_error": "In our tests on 21 metals, its reflectance near 633 nm missed the measured one by 4 percentage points in the median, but by 19 to 28 in copper, TiN and AuAl₂, and in an earlier test by 38 in VN."}, "notes": ["The spectrum is that of independent particles, without local fields or spin–orbit coupling. The free electrons' damping isn't calculated, but taken as 0.1 eV. The transitions between bands are smeared by 0.1 eV, and their lifetimes, which would smooth peaks and dips, are left out.", "A reflectance is a flat surface's at normal incidence, and the colour is that of its mirror reflection in daylight. They and ε are means over polarisations. The film is free-standing and has that mean ε, and the sunlight is AM1.5G. The sphere is far smaller than the wavelength, and a value for a range is a mean over photon energy. The dip is the lowest clear local minimum from 390 to 750 nm, and its place is only rough.", "These are the figures of the magnetic order that is given, and can change much with that order. The plasma energy and colour can be far off if the moments are false.", "The lowest plasmon is taken as the first energy at which ε₁ rises through zero with an ε₂ under 2, or under 5 if that zero is sharp.", "The remaining notes are on the crystal's structure and ground state.", "r²SCAN puts the magnetic metals Cr, Fe and Co too low in energy beside many of their compounds, so one that has been made can seem unstable, most of all where that element is among its competing phases.", "r²SCAN can give a metal moments that are too large, or that the real one lacks, and can choose the wrong order.", "r²SCAN's large moments on Cr made several metals' volumes over 5% too large in our tests."], "structure": {"cell": {"a": 2.684, "c": 11.367}, "sites": [["Cr", "2a", 0, 0, 0], ["Rh", "2a", 0, 0, 0.3353], ["Ir", "2a", 0, 0, 0.6632]], "relaxed_in": "r²SCAN", "starting_structure": "a calculated one from the Alexandria database"}, "values": {"unscreened_plasma_energy_of_free_electrons_eV": 5.11, "polarisation_of_plasmon_and_onset": "across c", "lowest_plasmon_eV": null, "interband_onset_eV": null, "reflectance_percent": {"450 nm": 66, "550 nm": 68, "633 nm": 70, "650 nm": 70}, "permittivity_at_633_nm": {"ε1": -13, "ε2": 39}, "dip_in_reflectance": {"wavelength_nm": 440, "reflectance_percent": 65}, "interband_ε2": {"0.5 eV": 125, "0.75 eV": 86, "1 eV": 70, "1.25 eV": 61, "1.5 eV": 50, "2 eV": 37, "3 eV": 26, "5 eV": 6.1}, "plasmonic_quality_−ε1/ε2_at_633_nm": 0.33, "colour_CIELAB": {"L*": 86, "a*": 0, "b*": 2, "C*": 2}, "sunlight_absorbed_by_an_opaque_piece_percent": 28, "daylight_through_a_10_nm_film_percent": 11, "width_of_hyperbolic_range_eV": null, "absorption_of_a_small_sphere_in_water_um2_per_um3": {"400 to 700 nm": 8.2, "700 to 1350 nm": 2.4}, "mean_interband_ε2_from_800_to_2500_nm": 74}, "ground_state": {"method": "r²SCAN", "program": "dft", "energy_above_hull_meV_per_atom": 57, "magnetic_order": "antiferromagnetic"}, "notes_on_the_results": {"notes": ["The free electrons' plasma energy is 5.11 eV (5.8 across c and 3.4 along c). The plasmon is given for light polarised across c, where the crystal conducts best. That polarisation's ε₁ first rises through zero at 9.87 eV, but with an ε₂ of 2.4 that is too damped to count as a plasmon. With such a loss a zero counts only if its width is under a fifth of its energy, and this one's width is 3.61 eV. That polarisation has no plasmon up to 24 eV.", "For light polarised across c, the ε₂ of the transitions between bands is already over 1 at 0.3 eV, the lowest energy that is looked at, so no onset is given.", "At 633 nm, depending on the polarisation, the reflectance runs from 67 to 73%, a contrast of 5 points by the unrounded values.", "The absorption of a small sphere of it in water has no strong, clear peak between 0.5 and 5 eV, but rises to 67 μm² per μm³ by 5 eV. The sphere's plasmon needs ε₁ near −3.5 and a small ε₂.", "From 0.51 eV to 1.33 eV, ε₁ is negative for one polarisation and positive for another. But to count as hyperbolic it has to be larger in size than ε₂ in both, and no such range is 0.05 eV wide. Within that stretch it comes nearest at 0.76 eV, where ε is −52 + 92i across c and 14 + 91i along c.", "The order of its spins splits polarisations that the structure makes alike, so its contrast between polarisations and any hyperbolic range may owe something to that order, and aren't given as values."]}, "run_times": {"this_property": ["r²SCAN single point with independent-particle optics (6 atoms, 972 k-points, 107 bands, k·p interpolation between the k-points, spin-polarised): 4.0 min on 4 vCPUs (AMD EPYC)."]}}